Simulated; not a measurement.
{"reaction": "Hf(NMe2)3(OtBu) → Hf(NMe2)3 + OtBu", "what": "Loss of OtBu from (tert-butoxo)tris(dimethylamido)hafnium as a radical, in the gas", "ligands": {"NMe2": "dimethylamido", "OtBu": "tert-butoxo"}, "about": "Each species is calculated as one uncharged molecule in vacuum, in its lowest form found, whatever its form in a real solid, liquid or vapour. Molecules are chosen to fill series, and some have never been made.", "series": ["Loss of OtBu from M(NMe2)3(OtBu) as a radical, in the gas", "Loss of X from Hf(NMe2)3X as a radical, in the gas", "Loss of OtBu from Hf(OtBu)Z3 as a radical, in the gas"], "method": {"program": "The DFT code, in Gaussian basis sets, with all electrons and scalar relativity (X2C).", "structures": "Shapes, conformers and spins were searched with the learned potential OrbMol-v2. The lowest few of each spin were then relaxed in PBE0-D3(BJ), which also gave the harmonic vibrations. That used x2c-TZVPPall on C and H, and the energies' basis on other atoms.", "energies": "Single points on those structures, each with a search for lower electronic states, in x2c-TZVPPall (quadruple zeta from K on) with added diffuse functions, and with no counterpoise correction. Open shells are unrestricted, and so is a singlet where that lowers it. Each species has the spin that is lowest in ωB97M-V, which is the main method. ωB97M(2) is a double hybrid. Its second-order term can fail badly for a partly filled d shell, above all in the first row.", "CCSD(T)": "On restricted Hartree–Fock orbitals, in x2c-TZVPPall, plus MP2's change on going to x2c-QZVPPall with added diffuse functions. Hf to Hg instead have cc-pwCVTZ-PP and cc-pwCVQZ-PP, with core potentials. The valence is correlated, with any shells just under it, and the rest is frozen. It isn't extrapolated to a complete basis.", "thermal_terms": "An ideal gas at 1 bar, of rigid rotors with PBE0-D3(BJ)'s unscaled harmonic vibrations. The entropy of modes under about 100 cm⁻¹ is damped by Grimme's formula. Only one conformer counts, so entropies and free energies of floppy molecules are rough. All the methods share these terms, and the spin–orbit shift.", "charges_and_bond_orders": "Intrinsic charges and spin populations come from the DFT code's own form of intrinsic atomic orbitals, and bond orders are Wiberg–Mayer indices in similar orbitals.", "spin_orbit_coupling": "Its shift is that of self-consistent two-component PBE0, in a triple-zeta basis with spin–orbit core potentials on heavy atoms. A light degenerate radical has its first-order lowering instead, and a free F, Cl or Br atom has its hydride's shift plus that lowering (an atom's from the DFT code's built-in PBE atom)."}, "check_against_measurements": "This reaction counts as unchecked, as the check had too few cases like it. On 30 measured transition metals' bond enthalpies (nearly all to F, Cl or methyl, and none of them to Zr or Hf), ωB97M-V is off by a mean of 18 kJ/mol (4.8%), and passes the marks that were set beforehand.", "check_of_the_search": "Of 139 random reactions that were searched again, with 2.5 times the effort and other random starts, 0 of 263 species and 2 of 32 saddles came out over 4 kJ/mol lower. The largest fall in a barrier was 41 kJ/mol (13%). The reaction enthalpies moved by a mean of 0.1 kJ/mol (0.04%). That leaves out 1 whose repeat hadn't ended.", "products_less_reactants": {"enthalpy_at_298_K_kJ_per_mol": {"ωB97M-V": 519.6, "PBE0-D3(BJ)": 494.4, "r²SCAN-D4": 490.4, "ωB97M(2)": 522.7, "CCSD(T)": 529.0}, "agreement": "The 5 values agree on its sign. They span 39 kJ/mol, or 7% of ωB97M-V's.", "its_parts_kJ_per_mol": {"ωB97M-V electronic energy": 528.2, "spin–orbit shift": -0.8, "PBE0-D3(BJ) zero-point energy": -7.5, "heating to 298 K": -0.4}, "PBE0-D3(BJ)_entropy_at_298_K_J_per_mol_K": 172, "ωB97M-V_Gibbs_energy_at_1_bar_kJ_per_mol": {"298 K": 468, "500 K": 430, "700 K": 392}, "D3(BJ)_dispersion's_part_of_PBE0's_value_kJ_per_mol": 20.1}, "the_broken_bond_in_PBE0-D3(BJ)": {"ligand": "OtBu", "distances_Å": {"Hf–O": 1.927}, "bond_order": 0.97, "relaxed_force_constant_N_per_m": 366, "ligand's_intrinsic_charge_e": -0.38, "ligand's_Bader_charge_e": -0.67, "electronic_energy_to_part_the_unrelaxed_fragments_kJ_per_mol": 527, "their_relaxation_afterwards_kJ_per_mol": {"the rest": -19, "the ligand": -5}}, "ceilings_on_the_rate": {"method": "A rough ceiling, as no path was searched: the equilibrium constant, times the rate at which the two products would rejoin if every collision of hard spheres 5 Å across did so, and at most kT/h. A barrier to rejoining, a change of spin or the need to line up makes the real rate lower, perhaps by powers of ten. It's the forward rate alone, in the high-pressure limit, so a small molecule at a reactor's pressure can be far slower, and a surface far faster. The rates aren't checked against measurements, and an error of 10 kJ/mol changes one 8-fold at 300 °C. The methods share their entropies, whose error can be tenfold too, and isn't in the spread.", "200 °C": {"log10_of_the_rate_per_s": {"ωB97M-V": -38.4, "PBE0-D3(BJ)": -35.6, "r²SCAN-D4": -35.1, "ωB97M(2)": -38.7, "CCSD(T)": -39.4}, "spread_across_methods_in_powers_of_ten": 4.3, "in_ωB97M-V": {"set_by": "the products' parting", "ΔH_kJ_per_mol": 518, "log10_of_the_prefactor_of_exp(−ΔH/RT)_per_s": 18.8}}, "300 °C": {"log10_of_the_rate_per_s": {"ωB97M-V": -28.3, "PBE0-D3(BJ)": -26.0, "r²SCAN-D4": -25.6, "ωB97M(2)": -28.6, "CCSD(T)": -29.1}, "spread_across_methods_in_powers_of_ten": 3.5, "in_ωB97M-V": {"set_by": "the products' parting", "ΔH_kJ_per_mol": 517, "log10_of_the_prefactor_of_exp(−ΔH/RT)_per_s": 18.8}}, "400 °C": {"log10_of_the_rate_per_s": {"ωB97M-V": -21.2, "PBE0-D3(BJ)": -19.2, "r²SCAN-D4": -18.9, "ωB97M(2)": -21.4, "CCSD(T)": -21.9}, "spread_across_methods_in_powers_of_ten": 3.0, "in_ωB97M-V": {"set_by": "the products' parting", "ΔH_kJ_per_mol": 515, "log10_of_the_prefactor_of_exp(−ΔH/RT)_per_s": 18.8}}}, "species": [{"species": "Hf(NMe2)3(OtBu)", "name": "(tert-butoxo)tris(dimethylamido)hafnium", "formula": "C10H27HfN3O", "spin": "singlet", "starts_relaxed": {"by the learned potential": 40, "by DFT, until clearly higher": 2}, "in_PBE0-D3(BJ)": {"bonds_to_the_centre": [{"ligand": "NMe2", "count": 3, "distances_Å": {"Hf–N": 2.034}, "bond_order": 0.94, "relaxed_force_constant_N_per_m": 301, "ligand's_intrinsic_charge_e": -0.35}, {"ligand": "OtBu", "count": 1, "distances_Å": {"Hf–O": 1.927}, "bond_order": 0.97, "relaxed_force_constant_N_per_m": 366, "ligand's_intrinsic_charge_e": -0.38}], "angles_degrees": {"N–Hf–N": [106, 108], "N–Hf–O": [111, 112]}, "centre's_charge_e": {"intrinsic": 1.41, "Bader": 2.5}, "dipole_moment_D": 0.62, "highest_filled_level_eV": -5.82, "orbital_gap_eV": 5.5, "zero_point_energy_kJ_per_mol": 968.2, "entropy_at_298_K_J_per_mol_K": 685, "strongest_harmonic_infrared_bands_[cm⁻¹,km/mol]": [[991, 364], [1082, 228], [1242, 372], [2963, 695], [2996, 301]], "atoms_Å": "Hf 0.000 0.000 0.000; C -2.864 0.714 -0.465; N -1.532 0.903 -0.986; C -1.525 1.682 -2.196; H -3.346 1.671 -0.217; H -3.519 0.193 -1.180; H -2.848 0.116 0.453; H -2.125 1.212 -2.990; H -0.507 1.799 -2.569; H -1.941 2.688 -2.034; C -0.163 2.317 2.085; N 0.280 0.986 1.757; C 0.928 0.342 2.873; H 0.679 2.969 2.363; H -0.672 2.775 1.234; H -0.863 2.318 2.934; H 1.238 -0.676 2.614; H 0.264 0.268 3.747; H 1.828 0.887 3.193; C 2.801 1.107 -0.936; N 1.653 0.267 -1.150; C 1.774 -0.533 -2.345; H 2.685 1.689 -0.020; H 2.949 1.812 -1.767; H 3.727 0.519 -0.846; H 0.893 -1.169 -2.485; H 1.868 0.091 -3.246; H 2.651 -1.197 -2.312; C -2.249 -3.277 0.590; C -0.745 -3.211 0.355; C -0.388 -3.855 -0.978; C 0.001 -3.895 1.493; O -0.358 -1.866 0.320; H -2.599 -4.310 0.627; H -2.502 -2.792 1.535; H -2.778 -2.761 -0.214; H -0.666 -4.911 -0.994; H 0.686 -3.777 -1.157; H -0.912 -3.349 -1.792; H -0.270 -4.950 1.564; H -0.237 -3.412 2.442; H 1.078 -3.825 1.330"}}, {"species": "Hf(NMe2)3", "name": "tris(dimethylamido)hafnium", "formula": "C6H18HfN3", "spin": "doublet", "⟨S²⟩_in_ωB97M-V": 0.752, "starts_relaxed": {"by the learned potential": 32, "by DFT, until clearly higher": 1}, "in_PBE0-D3(BJ)": {"bonds_to_the_centre": [{"ligand": "NMe2", "count": 3, "distances_Å": {"Hf–N": 2.024}, "bond_order": 1.01, "relaxed_force_constant_N_per_m": 302, "ligand's_intrinsic_charge_e": -0.33}], "angles_degrees": {"N–Hf–N": [120]}, "centre's_charge_e": {"intrinsic": 0.98, "Bader": 1.86}, "centre's_intrinsic_spin_population": 1.04, "dipole_moment_D": 0.32, "highest_filled_level_eV": -4.0, "orbital_gap_eV": 3.04, "zero_point_energy_kJ_per_mol": 639.5, "entropy_at_298_K_J_per_mol_K": 534, "strongest_harmonic_infrared_bands_[cm⁻¹,km/mol]": [[984, 354], [1293, 151], [2971, 678], [3010, 225], [3069, 131]], "atoms_Å": "Hf 0.000 0.000 0.000; C 2.575 1.302 -0.858; N 1.780 0.101 -0.957; C 2.414 -0.897 -1.779; H 2.723 1.781 -1.837; H 3.569 1.097 -0.437; H 2.100 2.036 -0.198; H 3.382 -1.215 -1.366; H 2.600 -0.523 -2.796; H 1.783 -1.784 -1.875; C -2.120 1.656 1.350; N -0.992 1.705 0.450; C -0.739 3.041 -0.024; H -1.969 2.306 2.224; H -3.052 1.972 0.860; H -2.275 0.643 1.735; H 0.094 3.054 -0.732; H -1.612 3.456 -0.546; H -0.493 3.728 0.798; C -0.179 -3.003 0.102; N -0.945 -1.782 0.170; C -2.350 -2.036 0.350; H 0.892 -2.793 0.006; H -0.301 -3.609 1.011; H -0.474 -3.627 -0.754; H -2.553 -2.567 1.292; H -2.920 -1.104 0.363; H -2.756 -2.652 -0.465"}}, {"species": "OtBu", "name": "tert-butoxyl radical", "formula": "C4H9O", "smiles": "CC(C)(C)[O]", "spin": "doublet", "⟨S²⟩_in_ωB97M-V": 0.754}], "run_times": ["search over shapes, conformers and spins, with the learned potential OrbMol-v2, 3 runs (14 to 42 atoms): 17 to 486 s each on 4 vCPUs (AMD EPYC, Intel Xeon).", "PBE0-D3(BJ) relaxations and vibrations, in the DFT code, 2 runs (28 to 42 atoms): 367 to 984 s each on 16 vCPUs (AMD EPYC).", "single points in four functionals, with PBE0's charges and bond orders, in the DFT code, 2 runs (28 to 42 atoms): 234 to 386 s each on 16 vCPUs (AMD EPYC).", "PBE0-D3(BJ) relaxations and vibrations, in the DFT code (14 atoms): 50 s on 4 vCPUs (AMD EPYC).", "single points in four functionals, with PBE0's charges and bond orders, in the DFT code (14 atoms): 85 s on 4 vCPUs (AMD EPYC).", "PBE0 single points without and with spin–orbit coupling, in the DFT code (42 atoms): 51 s on 16 vCPUs (AMD EPYC).", "CCSD(T) in a triple-zeta basis, and MP2 in a quadruple-zeta one, in the DFT code (42 atoms): 172 s on one H200.", "PBE0 single points without and with spin–orbit coupling, in the DFT code (28 atoms): 122 s on 8 vCPUs (AMD EPYC).", "CCSD(T) in a triple-zeta basis, and MP2 in a quadruple-zeta one, in the DFT code (28 atoms): 174 s on one H100.", "PBE0 single points without and with spin–orbit coupling, in the DFT code (14 atoms): 50 s on 4 vCPUs (AMD EPYC).", "CCSD(T) in a triple-zeta basis, and MP2 in a quadruple-zeta one, in the DFT code (14 atoms): 158 s on 16 vCPUs (AMD EPYC).", "PBE0-D3(BJ) single points of the two unrelaxed fragments, in the DFT code (28 atoms): 30 s on 16 vCPUs (AMD EPYC)."]}